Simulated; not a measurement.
{"material": "amorphous Ti₇₀Te₃₀ oxide", "family": "optical oxide films and glasses", "design": {"base": "Ti", "second": "Te", "second_percent": 30, "third": null, "third_percent": 0, "fourth": null, "fourth_percent": 0}, "nominal_atomic_percent": {"O": 66.67, "Te": 10.0, "Ti": 23.33}, "method": "One cell of this glass, which learned potentials quenched from the melt and DFT then relaxed. One cell's values scatter about the glass's. Springs kept the hot anions from pairing. So fast a quench leaves more disorder than a real glass has, and the composition may really crystallise or unmix. VASP then calculated the cells in r²SCAN+rVV10 at one k-point, without spin. A cell counts as relaxed if no force is over 0.15 eV/Å. A learned potential proposes how the ions follow a strain or a field, and directions in which it slides are pinned. That can leave one cell's modulus a fifth too high. The moduli are Voigt's averages, an upper bound. Neighbours are counted within 1.32 times the cation's usual distance to its three nearest anions, and their means are over the cations. The mean bond length averages each kind of bond's median. The formation energy is from the elements' crystals and molecules, whose runs had their own cutoff and k-meshes, with no correction. The electrons' responses are plain r²SCAN's. The spectrum is of independent electrons on a finer mesh, with the empty bands raised by HSE06's shift. Tauc's line is fitted where α is 30,000 to 200,000 per cm, and no gap is given where it ends well below the cells' lowest transitions. The index is at 633 nm, from ε∞ in a finite field, with that spectrum's dispersion.", "check_against_measurements": {"summary": "Against measurements on dense films and bulk glasses of oxides and oxynitrides, this method's mean error, and its root-mean-square error in a change, were: density 1% low and 5% (45 cases); Young's modulus 18% low and 21% (29 cases); index 1% high and 3% (34 cases); dielectric constant κ 3% low and 37% (76 cases); Tauc gap 13% low and 23% (31 cases, and 1 with no value). Over amorphous materials of all sorts, they were 1% high and 2% for 50 bond lengths, and 1% high and 13% for 53 coordination numbers. No formation energy or thermal conductivity was compared.", "properties": {"density": {"bar": "met", "least_change_taken_as_resolved": "12%"}, "Young's modulus": {"bar": "missed, with an error in a change of 21% (23% among films), against a bar of 11% and 64% for predicting no change", "least_change_taken_as_resolved": "26%"}, "refractive index": {"bar": "missed, with an error in a change of 4.1% among films, against a bar of 3.5% and 19% for predicting no change", "least_change_taken_as_resolved": "7%"}, "dielectric constant κ": {"bar": "missed, with an error in a change of 37% (45% among films), against a bar of 15% and 90% for predicting no change", "least_change_taken_as_resolved": "57%"}, "Tauc gap": {"bar": "missed, with an error in a change of 23%, against a bar of 9% and 39% for predicting no change", "least_change_taken_as_resolved": "26%"}, "mean bond length": {"bar": "missed, with an error in a change of 2.7% among films, against a bar of 2% and 22% for predicting no change", "least_change_taken_as_resolved": "4%"}, "mean coordination number": {"bar": "missed, with an error in a change of 13% (15% among films), against a bar of 10% and 69% for predicting no change", "least_change_taken_as_resolved": "17%"}}}, "atoms_in_the_cell": {"O": 66, "Te": 10, "Ti": 23}, "density_g_per_cm3": 4.379, "youngs_modulus_gpa": 80.108, "mean_coordination": 5.091, "mean_bond_length_angstrom": 1.939, "formation_energy_ev_per_atom": -2.629, "static_dielectric_constant": 25.959, "refractive_index": 2.317, "tauc_gap_ev": 3.743, "bulk_modulus_gpa": 57.268, "shear_modulus_gpa": 31.616, "electronic_dielectric_constant": 5.035, "hse06_gap_between_levels_at_gamma_ev": 3.887, "failures": [], "structure_from_the_learned_potential": {"cubic_cell_side_angstrom": 10.85, "positions_angstrom": {"O": [[1.88, 4.59, 0.867], [1.374, 2.528, 9.892], [3.65, 3.429, 9.554], [4.888, 4.165, 5.348], [10.796, 0.726, 0.08], [4.208, 2.515, 7.244], [3.91, 0.314, 2.869], [8.989, 5.736, 7.84], [4.878, 6.729, 4.391], [5.791, 4.292, 10.66], [3.168, 8.522, 3.257], [5.813, 2.019, 1.775], [0.117, 4.889, 3.07], [4.24, 9.888, 5.545], [5.372, 8.717, 2.256], [4.419, 9.164, 8.164], [6.583, 4.535, 3.373], [3.105, 2.016, 4.667], [9.771, 10.235, 9.256], [5.968, 1.93, 4.356], [7.75, 3.585, 1.445], [1.346, 2.482, 2.597], [10.021, 3.252, 9.039], [9.582, 1.105, 7.437], [9.931, 5.586, 10.813], [0.682, 5.873, 6.657], [7.804, 8.041, 2.99], [9.491, 5.885, 4.836], [8.087, 8.177, 8.326], [7.194, 10.368, 7.658], [7.369, 2.47, 6.332], [3.758, 7.288, 0.616], [0.941, 7.599, 0.27], [2.684, 6.012, 2.793], [6.953, 5.456, 5.899], [1.374, 0.636, 8.316], [0.908, 7.52, 4.546], [0.025, 1.525, 4.879], [4.047, 0.832, 9.107], [8.286, 0.327, 5.259], [5.872, 9.8, 10.165], [4.0, 3.608, 2.51], [8.621, 3.348, 4.264], [3.204, 7.484, 6.447], [1.644, 10.129, 4.661], [9.107, 1.376, 2.351], [9.203, 8.197, 0.806], [1.769, 3.063, 7.166], [1.966, 4.432, 4.657], [8.057, 1.77, 10.513], [2.88, 9.7, 10.596], [5.422, 5.912, 1.526], [10.177, 3.292, 0.727], [0.99, 5.255, 8.973], [6.381, 10.039, 4.335], [3.349, 5.222, 6.832], [10.084, 3.579, 6.362], [9.959, 9.516, 3.861], [1.713, 8.035, 8.486], [6.021, 7.425, 7.05], [5.521, 5.082, 8.237], [3.373, 6.392, 9.303], [6.047, 7.24, 9.791], [0.889, 0.145, 2.503], [8.334, 8.169, 5.68], [7.386, 10.387, 1.543]], "Te": [[7.096, 8.518, 1.291], [8.564, 3.673, 10.478], [0.883, 9.018, 3.264], [9.022, 4.92, 3.24], [9.105, 9.955, 7.535], [5.359, 3.301, 8.749], [3.011, 9.315, 6.886], [4.38, 10.829, 10.729], [10.097, 7.42, 10.228], [6.453, 0.641, 5.856]], "Ti": [[0.725, 4.176, 10.487], [6.663, 3.81, 5.071], [4.497, 1.971, 3.278], [0.568, 5.82, 4.796], [4.951, 6.073, 6.034], [4.119, 6.991, 2.611], [5.864, 4.088, 1.728], [7.578, 1.369, 1.409], [6.172, 8.663, 8.56], [3.055, 3.545, 5.982], [8.23, 9.287, 4.277], [2.189, 6.345, 7.813], [4.53, 9.654, 3.698], [4.907, 6.033, 10.382], [10.414, 4.682, 7.716], [10.756, 1.184, 9.132], [9.363, 2.08, 5.755], [1.524, 1.089, 4.055], [2.616, 2.105, 8.535], [10.772, 1.515, 1.627], [2.134, 4.233, 2.676], [2.52, 7.918, 10.266], [7.836, 6.853, 6.837]]}}, "structure_relaxed_by_dft": {"cubic_cell_side_angstrom": 10.919, "positions_angstrom": {"O": [[1.885, 4.605, 0.858], [1.373, 2.551, 9.912], [3.608, 3.5, 9.464], [4.924, 4.162, 5.405], [10.867, 0.767, 0.091], [4.226, 2.475, 7.253], [4.05, 0.295, 2.877], [9.045, 5.786, 7.877], [4.867, 6.702, 4.472], [5.67, 4.419, 10.668], [3.215, 8.589, 3.316], [5.83, 2.074, 1.725], [0.12, 4.988, 3.114], [4.284, 9.86, 5.594], [5.456, 8.687, 2.376], [4.484, 9.199, 8.202], [6.488, 4.417, 3.358], [3.118, 2.043, 4.61], [9.765, 10.345, 9.352], [6.004, 1.909, 4.372], [7.752, 3.667, 1.374], [1.276, 2.549, 2.627], [10.082, 3.297, 9.089], [9.628, 1.113, 7.498], [10.004, 5.627, 10.823], [0.744, 5.883, 6.708], [7.952, 8.226, 2.999], [9.673, 5.971, 4.944], [8.133, 8.237, 8.378], [7.238, 10.432, 7.691], [7.414, 2.468, 6.334], [3.764, 7.413, 0.699], [0.919, 7.634, 0.28], [2.662, 6.05, 2.849], [7.055, 5.512, 5.792], [1.338, 0.63, 8.383], [1.02, 7.634, 4.659], [10.885, 1.564, 4.915], [4.047, 0.832, 9.161], [8.337, 0.342, 5.311], [5.883, 9.847, 10.206], [3.967, 3.595, 2.449], [8.685, 3.454, 4.31], [3.3, 7.439, 6.577], [1.703, 10.285, 4.68], [9.114, 1.442, 2.338], [9.219, 8.192, 0.761], [1.793, 2.986, 7.133], [1.991, 4.452, 4.687], [8.119, 1.828, 10.547], [2.889, 9.74, 10.572], [5.418, 5.959, 1.616], [10.218, 3.338, 0.704], [1.012, 5.243, 9.019], [6.457, 10.102, 4.398], [3.356, 5.171, 6.908], [10.138, 3.6, 6.439], [10.102, 9.575, 4.035], [1.766, 8.015, 8.566], [6.085, 7.414, 7.112], [5.657, 5.005, 7.974], [3.405, 6.381, 9.453], [6.071, 7.268, 9.857], [0.836, 0.196, 2.55], [8.351, 8.215, 5.722], [7.356, 10.515, 1.514]], "Te": [[7.145, 8.636, 1.345], [8.631, 3.728, 10.514], [0.938, 9.114, 3.376], [9.143, 5.041, 3.367], [9.133, 10.011, 7.635], [5.35, 3.352, 8.743], [3.088, 9.285, 6.949], [4.387, 10.865, 10.747], [10.162, 7.459, 10.278], [6.501, 0.641, 5.895]], "Ti": [[0.728, 4.177, 10.538], [6.702, 3.823, 5.061], [4.555, 1.977, 3.259], [0.698, 5.897, 4.841], [4.969, 6.038, 6.164], [4.15, 7.012, 2.752], [5.878, 4.104, 1.675], [7.608, 1.431, 1.361], [6.236, 8.664, 8.628], [3.101, 3.513, 5.98], [8.341, 9.389, 4.369], [2.247, 6.305, 7.922], [4.612, 9.703, 3.752], [4.88, 6.187, 10.623], [10.475, 4.737, 7.751], [10.805, 1.205, 9.199], [9.399, 2.097, 5.851], [1.467, 1.174, 4.073], [2.627, 2.094, 8.539], [10.801, 1.549, 1.645], [2.175, 4.265, 2.656], [2.505, 7.951, 10.358], [7.874, 6.854, 6.832]]}}, "run_times": ["melt and quench on the learned potential PET-MAD-S 1.6 (with VASP's single points, to correct its pressure), 6 runs (99 to 102 atoms): 6,996 to 9,046 s each on 4 vCPUs (AMD EPYC).", "r²SCAN+rVV10 relaxation in VASP, 6 runs (99 to 102 atoms): 595 to 2,815 s each on 16 vCPUs (AMD EPYC).", "r²SCAN response to a field in VASP, 4 runs (99 to 102 atoms): 1,935 to 2,440 s each on 16 vCPUs (AMD EPYC).", "r²SCAN+rVV10 force constants in VASP, 4 runs (99 to 102 atoms): 600 to 779 s each on 16 vCPUs (AMD EPYC, Intel Xeon).", "r²SCAN+rVV10 elastic constants in VASP, 6 runs (99 to 102 atoms): 1,036 to 1,884 s each on 16 vCPUs (AMD EPYC, Intel Xeon).", "HSE06 levels in VASP, 4 runs (99 to 102 atoms): 257 to 500 s each on 16 vCPUs (AMD EPYC, Intel Xeon).", "r²SCAN optical spectrum in VASP, 4 runs (99 to 102 atoms): 599 to 1,677 s each on 16 vCPUs (AMD EPYC, Intel Xeon)."]}